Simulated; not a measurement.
{"formula": "SrTcO4I", "space_group": "C2/m", "property": "band gap", "method": {"name": "HSE06, without phonons or spin–orbit coupling, but for the values that name the coupling", "program": "dft", "known_error": "In our tests on 25 oxides of early transition metals to which it gave 2 to 4 eV, HSE06 missed the measured gap, mostly an edge of absorption, by 0.4 eV on average, and was usually too wide."}, "notes": ["The change that spin–orbit coupling makes to the gap is from HSE06 made self-consistent with it.", "Coordinates of k are in the reciprocal axes of the conventional cell."], "caution": "The crystal's structure or ground state is in some doubt; see the notes after the results.", "structure": {"cell": {"a": 11.392, "b": 7.416, "c": 8.568, "beta": 116.27}, "sites": [["Sr", "4i", 0.2284, 0, 0.1868], ["Tc", "4i", 0.3956, 0, 0.7253], ["O", "4i", 0.3569, 0, 0.5077], ["O", "4i", 0.4373, 0, 0.153], ["O", "8j", 0.1697, 0.3143, 0.2245], ["I", "4i", 0.0523, 0, 0.7696]], "relaxed_in": "r²SCAN+rVV10", "starting_structure": "a calculated one from the Alexandria database"}, "values": {"band_gap_eV": 2.11, "gap_type": "indirect", "valence_top_at": "zone-boundary point k = (0.5, 0.5, 0)", "conduction_bottom_at": "zone-boundary point k = (1, 0, 0)", "least_direct_gap_eV": 2.15, "least_direct_gap_at": "zone-boundary point k = (1, 0, 0)", "band_gap_with_spin_orbit_eV": 1.91, "least_direct_gap_with_spin_orbit_eV": 1.99}, "ground_state": {"method": "r²SCAN+rVV10", "program": "dft", "energy_above_hull_meV_per_atom": 27, "band_gap_eV": 1.52, "band_gap_with_spin_orbit_eV": 1.35, "magnetic_order": "none"}, "notes_on_the_results": {"notes": ["The remaining notes are on the crystal's structure and ground state.", "The crystal's relaxation moved far from the starting structure."]}, "run_times": {"this_property": ["HSE06 single point with band energies, 2 runs (14 atoms): 18 s (16 k-points, bands at 1 k-point) and 41 s (36 k-points, bands at 4 k-points) on 16 vCPUs (Intel Xeon).", "HSE06+SOC single point with band energies (14 atoms, 16 k-points, bands at 1 k-point): 93 s on 16 vCPUs (Intel Xeon).", "Together these used 41 vCPU-minutes."]}}